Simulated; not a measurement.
{"formula": "Mn5VO8", "space_group": "C2/m", "property": "electric field gradients and quadrupole couplings", "method": {"name": "r²SCAN+U (U = 1.7 eV on Mn and 1 eV on V)", "program": "dft", "known_error": "In our tests on 74 crystals, none a known magnet or with a U, 83 quadrupole couplings lay typically 10% from the measured ones, but small ones can be far off, and in four salts with nearly degenerate d orbitals Fe's Mössbauer splittings were mostly 1.6 to 3 times too large."}, "notes": ["The gradients are for atoms at rest. Vzz is the tensor's principal value of largest size. A coupling is the size of eQVzz/h, for the isotope's tabulated quadrupole moment Q (Stone, IAEA, INDC(NDS)-0833, 2021). A site's number counts its element's sites in the structure's order.", "The gradients are those of the magnetic state, whose order, uneven filling of the orbitals or slight distortion can give a site a gradient or an asymmetry that the structure's symmetry forbids. Where it makes a site's atoms differ, the largest is given. An NQR line leaves out the hyperfine field of that order, which would split it.", "The remaining notes are on the crystal's structure and ground state.", "In our tests on oxides of divalent Mn or Ni, the gap in r²SCAN with a U was mostly too narrow, by up to 1.8 eV.", "r²SCAN+U can choose the wrong magnetic order, or give one to a crystal that really has none."], "caution": "Some of these results are doubtful; see the notes after them.", "values": {"sites": {"Mn1": {"Vzz_1e21_V_per_m2": 0.84, "asymmetry": 0.89, "isotope": "55Mn", "quadrupole_coupling_size_MHz": 6.69, "highest_NQR_line_MHz": 1.8}, "Mn2": {"Vzz_1e21_V_per_m2": 1.96, "asymmetry": 0.86, "isotope": "55Mn", "quadrupole_coupling_size_MHz": 15.6, "highest_NQR_line_MHz": 4.24}, "Mn3": {"Vzz_1e21_V_per_m2": 2.07, "asymmetry": 0.6, "isotope": "55Mn", "quadrupole_coupling_size_MHz": 16.5, "highest_NQR_line_MHz": 4.68}, "Mn4": {"Vzz_1e21_V_per_m2": 1.77, "asymmetry": 0.79, "isotope": "55Mn", "quadrupole_coupling_size_MHz": 14.2, "highest_NQR_line_MHz": 3.88}, "Mn5": {"Vzz_1e21_V_per_m2": -1.26, "asymmetry": 0.25, "isotope": "55Mn", "quadrupole_coupling_size_MHz": 10.1, "highest_NQR_line_MHz": 2.98}, "V": {"Vzz_1e21_V_per_m2": 0.54, "asymmetry": 0.06, "Vzz_axis": "at 82° to its shortest bond (to O)", "isotope": "51V", "quadrupole_coupling_size_MHz": 0.673, "highest_NQR_line_MHz": 0.144}, "O1": {"Vzz_1e21_V_per_m2": 2.12, "asymmetry": 0.55, "isotope": "17O", "quadrupole_coupling_size_MHz": 1.31, "highest_NQR_line_MHz": 0.374}, "O2": {"Vzz_1e21_V_per_m2": 2.86, "asymmetry": 0.68, "isotope": "17O", "quadrupole_coupling_size_MHz": 1.77, "highest_NQR_line_MHz": 0.494}, "O3": {"Vzz_1e21_V_per_m2": 2.72, "asymmetry": 0.04, "isotope": "17O", "quadrupole_coupling_size_MHz": 1.69, "highest_NQR_line_MHz": 0.506}, "O4": {"Vzz_1e21_V_per_m2": -0.43, "asymmetry": 0.01, "isotope": "17O", "quadrupole_coupling_size_MHz": 0.265, "highest_NQR_line_MHz": 0.079}, "O5": {"Vzz_1e21_V_per_m2": 1.89, "asymmetry": 0.35, "isotope": "17O", "quadrupole_coupling_size_MHz": 1.17, "highest_NQR_line_MHz": 0.343}, "O6": {"Vzz_1e21_V_per_m2": 2.48, "asymmetry": 0.85, "isotope": "17O", "quadrupole_coupling_size_MHz": 1.53, "highest_NQR_line_MHz": 0.416}}}, "structure": {"cell": {"a": 19.6, "b": 6.223, "c": 5.392, "beta": 99.6}, "sites": [["Mn", "2a", 0, 0, 0], ["Mn", "2b", 0, 0.5, 0], ["Mn", "4h", 0, 0.2482, 0.5], ["Mn", "4i", 0.367, 0, 0.2396], ["Mn", "8j", 0.1322, 0.2453, 0.2567], ["V", "4i", 0.2137, 0, 0.8043], ["O", "4i", 0.0551, 0, 0.3227], ["O", "4i", 0.1843, 0, 0.086], ["O", "4i", 0.3055, 0, 0.865], ["O", "4i", 0.4294, 0, 0.6044], ["O", "8j", 0.0571, 0.2761, 0.8953], ["O", "8j", 0.1843, 0.2239, 0.6369]], "relaxed_in": "r²SCAN+U (U = 1.7 eV on Mn and 1 eV on V)", "starting_structure": "a calculated one from the Materials Project"}, "ground_state": {"method": "r²SCAN+U", "program": "dft", "energy_above_hull_meV_per_atom": 0, "magnetic_order": "ferrimagnetic"}, "notes_on_the_results": {"notes": ["By Löwdin's projections, V's d orbitals hold 3.24 electrons, and dxy + dx²−y² − (dxz + dyz)/2 − dz² is +0.04, with z along the axis of Vzz. These counts move charge from anions to cations, so they compare only between sites with like neighbours, and to about 0.03 electron. A positive imbalance makes Vzz more positive, but uneven p orbitals, which aren't counted, often outweigh it.", "Where the asymmetry is near 1, Vzz's sign and axis say little.", "The remaining notes are on the crystal's structure and ground state.", "In rougher runs, whose k-points may differ, another magnetic order has nearly the lowest one's energy, and a gap in r²SCAN+U that is about 0.6 eV narrower.", "The electrons with a U may settle in several states, and this is the lowest that a search found in this cell."]}, "run_times": {"this_property": ["r²SCAN+U single point with electric field gradients (28 atoms, 120 k-points, spin-polarised): 51 s on 16 vCPUs (AMD EPYC).", "r²SCAN+U single point (28 atoms, 120 k-points, spin-polarised): 54 s on 16 vCPUs (AMD EPYC).", "Together these used 28 vCPU-minutes."]}}